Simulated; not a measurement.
{"formula": "IO2F", "space_group": "P2_12_12_1", "property": "Bader charges", "method": {"name": "r²SCAN+rVV10, with Bader's analysis of the density", "program": "our DFT code", "known_error": "In our tests on over 100 crystals, our DFT code's and VASP's mean charges of an element differed by 0.01 e in the median, and by about 0.3 e at most, in perchlorates, where our DFT code's match a calculation with all the electrons."}, "notes": ["A Bader charge is not an oxidation state: in a salt it's usually smaller, and in an alloy it also counts how the atoms share the space.", "Our own script averages the atoms' charges, and gives any maximum of the density on a bond between two like atoms of a non-metal or metalloid to those atoms.", "The values leave out spin–orbit coupling.", "The remaining notes are on the crystal's structure and ground state.", "The gap of a halide in r²SCAN+rVV10 is typically 25 to 35% too narrow, by our tests.", "With spin–orbit coupling a gap in r²SCAN+rVV10 is usually too narrow, so it needn't be nearer the real one than the gap without."], "values": {"mean_charges_e": {"I": 2.87, "O": -1.1, "F": -0.67}, "mean_basin_volumes_Å3": {"I": 14.3, "O": 14.3, "F": 14.0}}, "structure": {"cell": {"a": 5.341, "b": 5.613, "c": 7.572}, "sites": [["I", "4a", 0.2092, 0.1071, 0.1677], ["O", "4a", 0.0696, 0.4479, 0.2567], ["O", "4a", 0.1031, 0.1682, 0.9488], ["F", "4a", 0.1313, 0.1793, 0.5808]], "relaxed_in": "r²SCAN+rVV10", "starting_structure": "a measured one from the Crystallography Open Database"}, "ground_state": {"method": "r²SCAN+rVV10", "program": "our DFT code", "energy_above_hull_meV_per_atom": 0, "magnetic_order": "none"}, "notes_on_the_results": {"notes": ["The remaining notes are on the crystal's structure and ground state.", "An estimate puts this formula's other structure higher. It rests on a stored DFT result in our DFT code's r²SCAN, shifted by a fit to the scale of our DFT code's r²SCAN+rVV10. Only the shift depends on a structure that a learned potential relaxed."]}, "run_times": {"this_property": ["Our DFT code, r²SCAN+rVV10 single point with Bader charges (16 atoms, 180 k-points): 38 s on 4 vCPUs (AMD EPYC)."]}}